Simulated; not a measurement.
{"formula": "AgCuIn2Se4", "space_group": "I-42m", "property": "electric field gradients and quadrupole couplings", "method": {"name": "r²SCAN+rVV10", "program": "dft", "known_error": "In our tests on 74 crystals, 83 quadrupole couplings of various elements lay typically 10% from the measured ones, and within 25% four times in five, though small ones can be far off."}, "notes": ["The gradients are for atoms at rest. Vzz is the tensor's principal value of largest size. A coupling is the size of eQVzz/h, for the isotope's tabulated quadrupole moment Q (Stone, IAEA, INDC(NDS)-0833, 2021).", "Spin–orbit coupling is left out, which can move the gradients at and beside In. In our tests it moved some heavy elements' by next to nothing, and Bi's in Bi₂Se₃ by over half.", "The remaining notes are on the crystal's structure and ground state.", "r²SCAN+rVV10 puts Cu's and Ag's filled d levels too high, so such a compound's gap is typically 0.6 to 1.1 eV too narrow, and can close."], "caution": "Some of these results are doubtful; see the notes after them.", "values": {"sites": {"Ag": {"Vzz_1e21_V_per_m2": 0.26, "asymmetry": 0.0}, "Cu": {"Vzz_1e21_V_per_m2": -1.65, "asymmetry": 0.0, "Vzz_axis": "along c", "isotope": "63Cu", "quadrupole_coupling_size_MHz": 8.76, "highest_NQR_line_MHz": 4.38}, "In": {"Vzz_1e21_V_per_m2": 1.17, "asymmetry": 0.0, "isotope": "115In", "quadrupole_coupling_size_MHz": 21.8, "highest_NQR_line_MHz": 3.63}, "Se": {"Vzz_1e21_V_per_m2": -16.8, "asymmetry": 0.66}}}, "structure": {"cell": {"a": 5.921, "c": 11.774}, "sites": [["Ag", "2a", 0, 0, 0], ["Cu", "2b", 0, 0, 0.5], ["In", "4d", 0, 0.5, 0.25], ["Se", "8i", 0.2338, 0.2338, 0.3825]], "relaxed_in": "r²SCAN+rVV10", "starting_structure": "a calculated one from the Alexandria database"}, "ground_state": {"method": "r²SCAN+rVV10", "program": "dft", "energy_above_hull_meV_per_atom": 6, "magnetic_order": "none"}, "notes_on_the_results": {"notes": ["By Löwdin's projections, Cu's d orbitals hold 9.82 electrons, and dxy + dx²−y² − (dxz + dyz)/2 − dz² is −0.02, with z along the axis of Vzz. These counts move charge from anions to cations, so they compare only between sites with like neighbours, and to about 0.03 electron. A positive imbalance makes Vzz more positive, but uneven p orbitals, which aren't counted, often outweigh it.", "At Ag, In and Se, a coarser mesh of k-points may change the gradient by up to a quarter, or by 0.04 × 10²¹ V/m² where it is small."]}, "run_times": {"this_property": ["r²SCAN+rVV10 single point with electric field gradients, 2 runs (8 atoms): 17 s (972 k-points) and 24 s (2,025 k-points) on 16 vCPUs (AMD EPYC).", "r²SCAN+rVV10 single point (8 atoms, 432 k-points): 39 s on 4 vCPUs (AMD EPYC).", "Together these used 14 vCPU-minutes."]}}